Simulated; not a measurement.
{"formula": "ScNiRhGe3", "space_group": "I4/mmm", "property": "plasma frequency and Fermi velocity", "method": {"name": "r²SCAN", "program": "The DFT code and BoltzTraP2 26.3.1", "known_error": "In our tests on 28 metals, its plasma frequencies missed the measured ones by 13% in the median and were mostly too high, most of all in the magnets Fe and FeSn, at 1.7 and 2.6 times the measured."}, "notes": ["BoltzTraP2 interpolated the bands from 273 irreducible k-points. The sums over the Fermi surface are at 300 K, without spin–orbit coupling. The plasma frequency is Drude's, unscreened. All electrons are taken to have one mean free path λ, which isn't calculated. Correlations that make electrons heavier are left out."], "structure": {"cell": {"a": 4.022, "c": 24.012}, "sites": [["Sc", "4e", 0, 0, 0.1488], ["Ni", "4e", 0, 0, 0.4019], ["Rh", "4d", 0, 0.5, 0.25], ["Ge", "4e", 0, 0, 0.3078], ["Ge", "8g", 0, 0.5, 0.0518]], "relaxed_in": "r²SCAN", "starting_structure": "a calculated one, made by putting other elements into a structure from the Materials Project or the Crystallography Open Database and relaxing it with the learned potential PET-OMat"}, "values": {"plasma_frequency_eV": 3.66, "rms_fermi_velocity_1e5_m_per_s": 4.68, "resistivity_times_mean_free_path_1e-16_ohm_m2": 17.9, "lowest_plasma_frequency_eV": 3.2, "highest_plasma_frequency_eV": 3.87, "resistivity_times_mean_free_path_along_best_axis_1e-16_ohm_m2": 15.8, "resistivity_times_mean_free_path_along_worst_axis_1e-16_ohm_m2": 24.6}, "ground_state": {"method": "r²SCAN", "program": "dft", "energy_above_hull_meV_per_atom": 33, "magnetic_order": "none"}, "notes_on_the_results": {"notes": ["The plasma frequency is 3.87 eV in the ab plane and 3.20 along c, with a root mean square of 3.66. On their own k-mesh, these sums have 0.38 states per eV and atom at the Fermi level.", "The resistivity times λ is 15.8 × 10⁻¹⁶ Ω m² in the ab plane and 24.6 along c, with a harmonic mean of 17.9."]}, "run_times": {"this_property": ["r²SCAN single point with band energies (12 atoms, 256 k-points, bands at 51 k-points): 30 s on 4 vCPUs (Intel Xeon).", "r²SCAN single point with band energies, 4 runs (12 atoms, 256 k-points): from 10 s (bands at 106 k-points) to 36 s (bands at 320 k-points) on 16 vCPUs (Intel Xeon), summing to 1.8 min.", "BoltzTraP2, band interpolation and Boltzmann transport, 3 runs (12 atoms, 6 bands): from 3 s (51 irreducible k-points) to 3 s (273 irreducible k-points) on 4 vCPUs, summing to 9 s.", "Together these used 31 vCPU-minutes."]}}